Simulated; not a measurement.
{"formula": "Pd5GaAs", "space_group": "P4/mmm", "property": "surface energy and work function", "of": {"face": "(1 0 0)", "terminations": ["Pd3As, with Pd2Ga at 1.98 Å beneath it as cut", "Pd2Ga, with Pd3As at 1.98 Å beneath it as cut"]}, "method": {"name": "r²SCAN on a slab", "program": "dft", "known_error": "In our r²SCAN tests, work functions were 0.2 eV too low on average and up to 0.7 (37 faces of 16 crystals), and five elements' mean surface energies within 21% of measurement; compounds' are untested."}, "notes": ["The surface stress is rough: in our test on one face of a metal, it went from 0.8 to 1.9 N/m with the mesh and the thickness.", "The cut breaks 22.0 Pd–Pd (2.76 to 2.80 Å), 14.7 Pd–Ga (2.76 to 2.80 Å) and 7.3 Pd–As (2.50 Å) bonds per nm², for the two new faces together.", "The slab's two sides differ, so its energy and stress are their means, and any pair of numbers is in the order of the terminations.", "The slab is bare and stoichiometric. A learned potential (PET-OMat) chose its cut and starting positions, from which r²SCAN relaxed it, with its middle held. A reconstruction may have been missed, and no other thickness was tried."], "values": {"mean_surface_energy_J_per_m2": 1.34, "work_function_eV": [4.9, 4.32], "mean_tensile_surface_stress_averaged_over_directions_N_per_m": 1.2, "outer_atoms_move_out_from_slab_middle_A": [{"Pd": -0.1, "As": 0.07}, {"Pd": 0.01, "Ga": -0.17}]}, "structure": {"cell": {"a": 3.957, "c": 6.889}, "sites": [["Pd", "1a", 0, 0, 0], ["Pd", "4i", 0, 0.5, 0.2786], ["Ga", "1c", 0.5, 0.5, 0], ["As", "1b", 0, 0, 0.5]], "relaxed_in": "r²SCAN", "starting_structure": "a calculated one from the Materials Project", "slab": {"atoms": 28, "thickness_A": 15.8, "surface_cell": {"a": 3.96, "b": 6.89, "gamma": 90.0}}}, "ground_state": {"method": "r²SCAN", "program": "dft", "energy_above_hull_meV_per_atom": 0, "magnetic_order": "none"}, "notes_on_the_results": {"notes": ["Another cut of this face gives 1.33 J/m²."]}, "run_times": {"this_property": ["The learned potential PET-OMat, first guess at the structure, which DFT may not use (7 atoms): 8 s on 4 vCPUs (Intel Xeon).", "The learned potential PET-OMat, screening and relaxations of candidate slabs, 3 runs (at most 112 atoms): from 45 s (1 face) to 3.3 min (13 faces) on 16 vCPUs, summing to 5.1 min.", "r²SCAN relaxation in a fixed cell, 5 runs (cell with vacuum, 4 steps): from 17 s (14 atoms, 100 k-points) to 1.7 min (56 atoms, 30 k-points) on 16 vCPUs (AMD EPYC), summing to 4.0 min.", "r²SCAN single point, 6 runs: from 17 s (14 atoms, 10×10×10 k-mesh) to 1.8 min (56 atoms, 56 k-points, cell with vacuum) on 16 vCPUs (AMD EPYC), summing to 5.3 min.", "r²SCAN single point, 4 runs: from 44 s (7 atoms, 1,960 k-points) to 70 s (14 atoms, 196 k-points, cell with vacuum) on 4 vCPUs (AMD EPYC), summing to 3.8 min.", "Together these used 4.1 vCPU-hours.", "These runs were for 5 cuts of its faces together."]}}